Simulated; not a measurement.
{"formula": "CaFeV(P2O7)2", "space_group": "P1", "property": "electronic permittivity and Born charges", "method": {"name": "HSE06 perturbation theory, with the ions held, on the structure from r²SCAN+U (U = 2.5 eV on Fe and 1 eV on V), in its magnetic order", "program": "dft", "known_error": "In our tests of HSE06 on 15 magnetic insulators, beside four in which it gave no value or didn't finish, the electronic permittivity was typically 6% from the measured one, and no crystal's mean error was much over 10%, except in two compounds of Eu, whose values were 20 and 51% too high."}, "notes": ["The indices and the reflectance, at normal incidence, hold well below the gap and above the vibrations, and the polarisability is by Clausius and Mossotti's relation. A single permittivity is a mean over directions, and the single index and the reflectance follow from the mean electronic permittivity. The principal indices are listed lowest first, and the birefringence is their spread.", "Tensors have x along a and y in the plane of a and b, and a Born tensor is that of the atom at its site's listed position, with a row for each direction of the field. An element's sites are numbered in the structure's order.", "The structure's stability wasn't tested in HSE06.", "The remaining notes are on the crystal's structure and ground state.", "In our tests on oxides, the gap in r²SCAN with a U missed measured ones by 0.5 eV on average, and was about as often too wide as too narrow.", "r²SCAN+U can choose the wrong magnetic order, or give one to a crystal that really has none."], "caution": "Some of these results are doubtful; see the notes after them.", "values": {"electronic_permittivity": 2.9, "refractive_index": 1.7, "principal_refractive_indices": [1.676, 1.689, 1.739], "birefringence": 0.062, "reflectance_below_the_gap": 0.067, "electronic_polarisability_Å3_per_formula_unit": 24.3, "electronic_permittivity_tensor": [[2.97, 0.04, -0.08], [0.04, 2.83, 0], [-0.08, 0, 2.89]], "born_charges_e": [{"site": "Ca", "mean": 2.44, "tensor": [[2.16, 0.01, -0.16], [0.03, 2.59, 0.14], [0.05, 0.05, 2.56]]}, {"site": "Fe", "mean": 3.89, "tensor": [[4.22, -0.05, 0.25], [0.07, 3.38, -0.17], [-0.85, -0.14, 4.08]]}, {"site": "V", "mean": 3.82, "tensor": [[4.18, 0.06, -0.77], [0.23, 3.71, -0.38], [0.14, -0.1, 3.58]]}, {"site": "P1", "mean": 3.98, "tensor": [[4.04, 0.36, 0.11], [-0.04, 4.42, -0.1], [-0.38, -0.65, 3.48]]}, {"site": "P2", "mean": 3.85, "tensor": [[4.07, 0.33, 0.05], [0.34, 3.54, -0.83], [-0.43, -0.8, 3.94]]}, {"site": "P3", "mean": 3.92, "tensor": [[4.21, -0.16, -0.3], [-0.09, 3.81, 0.62], [0.15, 0.9, 3.73]]}, {"site": "P4", "mean": 3.9, "tensor": [[4.13, 0.18, -0.35], [-0.21, 3.88, 0.72], [0.25, 0.54, 3.69]]}, {"site": "O1", "mean": -1.74, "tensor": [[-1.41, -0.41, 0.54], [-0.39, -1.42, 0.72], [0.66, 0.72, -2.38]]}, {"site": "O2", "mean": -1.86, "tensor": [[-2.1, 0.33, -0.77], [0.29, -1.71, 0.1], [-0.76, 0.19, -1.76]]}, {"site": "O3", "mean": -1.87, "tensor": [[-2.34, -0.78, -0.07], [-0.76, -1.48, -0.17], [-0.19, -0.25, -1.77]]}, {"site": "O4", "mean": -1.8, "tensor": [[-1.3, 0.71, 0.16], [0.73, -2.94, -0.42], [0.24, -0.54, -1.16]]}, {"site": "O5", "mean": -1.85, "tensor": [[-1.5, 0.59, -0.18], [0.58, -2.54, 0.24], [-0.28, 0.39, -1.52]]}, {"site": "O6", "mean": -1.85, "tensor": [[-2.33, -0.85, 0.77], [-0.95, -1.65, 0.64], [0.84, 0.6, -1.57]]}, {"site": "O7", "mean": -1.73, "tensor": [[-2.14, 0.37, 0.88], [0.4, -1.2, -0.31], [0.83, -0.28, -1.85]]}, {"site": "O8", "mean": -1.78, "tensor": [[-1.61, -0.04, -0.56], [-0.06, -1.53, -0.42], [-0.68, -0.44, -2.2]]}, {"site": "O9", "mean": -1.85, "tensor": [[-2.34, 0.76, 0.83], [0.76, -1.39, -0.65], [0.86, -0.63, -1.83]]}, {"site": "O10", "mean": -1.88, "tensor": [[-1.21, -0.38, -0.16], [-0.37, -2.59, -1.36], [-0.29, -1.13, -1.85]]}, {"site": "O11", "mean": -1.88, "tensor": [[-2.66, -0.59, 0.94], [-0.51, -1.35, 0.36], [0.95, 0.45, -1.63]]}, {"site": "O12", "mean": -1.85, "tensor": [[-2.65, -0.57, -0.54], [-0.43, -1.16, -0.31], [-0.62, -0.31, -1.75]]}, {"site": "O13", "mean": -1.92, "tensor": [[-2.29, 0.43, -0.79], [0.68, -1.69, 0.5], [-0.77, 0.27, -1.77]]}, {"site": "O14", "mean": -1.95, "tensor": [[-1.13, -0.3, 0.1], [-0.3, -2.69, 1.07], [0.26, 1.17, -2.03]]}]}, "structure": {"cell": {"a": 4.842, "b": 7.149, "c": 7.947, "alpha": 89.17, "beta": 88.82, "gamma": 73.11}, "sites": [["Ca", "1a", -0.0103, -0.0062, 0.0139], ["Fe", "1a", 0.012, 0.0052, 0.5646], ["V", "1a", 0.5688, 0.4749, 0.0732], ["P", "1a", 0.025, 0.6168, 0.8318], ["P", "1a", 0.1817, 0.2548, 0.2743], ["P", "1a", 0.4067, 0.2294, 0.7636], ["P", "1a", 0.5721, 0.8573, 0.3305], ["O", "1a", 0.0679, 0.2372, 0.4486], ["O", "1a", 0.1903, 0.6453, 0.9895], ["O", "1a", 0.1914, 0.1093, 0.7774], ["O", "1a", 0.235, 0.4529, 0.7198], ["O", "1a", 0.3642, 0.0345, 0.2143], ["O", "1a", 0.3749, 0.3855, 0.2626], ["O", "1a", 0.4009, 0.8448, 0.4887], ["O", "1a", 0.5454, 0.231, 0.9355], ["O", "1a", 0.6236, 0.1678, 0.6238], ["O", "1a", 0.6334, 0.6902, 0.2104], ["O", "1a", 0.7598, 0.5554, 0.8751], ["O", "1a", 0.8453, 0.9192, 0.3553], ["O", "1a", 0.9497, 0.293, 0.1392], ["O", "1a", 0.9527, 0.8107, 0.738]], "relaxed_in": "r²SCAN+U (U = 2.5 eV on Fe and 1 eV on V)", "starting_structure": "a calculated one from the Alexandria database"}, "ground_state": {"method": "r²SCAN+U", "program": "dft", "energy_above_hull_meV_per_atom": 18, "magnetic_order": "ferrimagnetic", "kind_of_order_is_decided_in_this_method": false}, "notes_on_the_results": {"notes": ["Where the gap without exact exchange is narrow or closed, as it is here, HSE06's electronic permittivity can be far off.", "The remaining notes are on the crystal's structure and ground state.", "The magnetic order is undecided, since the lowest states are too close to rank with confidence."]}, "run_times": {"this_property": ["HSE06 single point (21 atoms, 36 k-points, spin-polarised): 16 min on 16 vCPUs (Intel Xeon).", "HSE06 DFPT permittivity and Born charges with their ground state (21 atoms, 36 k-points, further k-points of its own for the field's response, spin-polarised): 9.5 min on 32 vCPUs (Intel Xeon).", "Together these used 9.3 vCPU-hours."]}}